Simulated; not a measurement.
{"material": "Fm-3m Al(111) on Pm-3m TbHg(110)", "family": "joints between two conductors", "design": {"substrate": "TbHg", "film": "Al", "fit": 1}, "method": "One abrupt interface between two stoichiometric slabs in vacuum, at 0 K, with the film strained to the substrate. Indices are on the axes of each space group's standard setting. Each crystal was relaxed beforehand in r²SCAN+rVV10 in VASP. The learned potential PET-MAD ranked its faces and endings, and with D3 chose the arrangement, and but for magnetic metals and some other magnets set the film's thinning and inner displacements and each slab's far face, which DFT holds as they are. r²SCAN+rVV10 in our DFT code (PAW, 480 eV, dipole correction) relaxed up to 6 Å on each side of the interface, and the same atoms of each slab alone, for up to three pairs of endings. The values are those of the pair with the highest work of separation less the cost of its two cuts, which is the potential's less what the bare slabs gain in DFT.", "check_against_measurements": {"summary": "The works were compared with published values for 30 pairs. The 6 pairs of solid elements, whose values rest on estimated surface energies, were 0.27 J/m² off (root mean square), but the 24 of a metal on a carbide, nitride or boride, mostly measured as liquid drops and then raised by 28% (the median by which the solid metals' calculated surface energies exceed their liquids' measured surface tensions), were 1.3 J/m² too high on average, and their differences hardly beat predicting none (1.15 against 1.26 J/m²). The work functions of 41 faces, nearly all of elements, were 0.31 eV off, and 0.11 eV too low on average. Works between other compounds, and the distance, are unchecked. About a fifth of the library was added after this comparison: most of its magnets, ordered alloys and semimetals, every crystal of over 24 atoms, and those with Pr, Nd or a noble gas.", "properties": {"work of separation": {"bar": "missed, with an error in a change of 1.18 J/m², against a bar of 0.45 and 1.44 for predicting no change", "least_change_taken_as_resolved": "1.45 J/m²"}, "contact potential": {"bar": "missed, with an error in a change of 0.41 eV, against a bar of 0.30 and 0.82 for predicting no change", "least_change_taken_as_resolved": "0.45 eV"}}}, "known_limit": "Where our DFT code holds a lanthanide's 4f shell in the core, it uses pslibrary's PAW files with an added f projector. That projector was set by agreement with VASP, so a repeat in VASP isn't wholly independent.", "warnings": ["The 4f electrons of Tb are held in the core, as for a trivalent atom, by pslibrary's PAW files with an added f projector that was set by agreement with VASP.", "Nothing tests how far the two crystals would react in time, or whether this interface could be grown. Other faces, endings or oxygen contents can give very different values."], "substrate": {"formula": "TbHg", "space_group": "Pm-3m", "lattice_lengths_A": [3.695, 3.695, 3.695], "face": "(110)", "cells_in_the_ending": 1, "outer_planes_before_relaxing": "TbHg, TbHg at 2.6 Å", "on_the_relaxed_bare_face": "each element's outermost atom lies at a depth of 0.0 Å for Tb and 0.1 Å for Hg", "bare_work_function_eV": 3.73}, "film": {"formula": "Al", "space_group": "Fm-3m", "lattice_lengths_A": [3.978, 3.978, 3.978], "face": "(111)", "cells_in_the_ending": 1, "outer_planes_before_relaxing": "Al, Al at 2.3 Å", "note": "The lattice lengths are the unstrained crystal's, and the bare levels the strained film's.", "bare_work_function_eV": 4.07}, "fit": "20 cells of Al(111) on 7 of TbHg(110), with [01-1] along [2-21], in 135.1 Å² and 190 atoms; the film is strained by +0.3% and −1.7% in the plane and +0.8% along its normal", "values": {"work_of_separation_J_per_m2": 1.97, "shortest_distance_across_A": 2.73, "contact_potential_eV": 0.34}, "standard_errors": {}, "definitions": {"work_of_separation_J_per_m2": "The energy to part the interface into two relaxed slabs, with the film still strained.", "shortest_distance_across_A": "The shortest distance between an atom of the substrate and one of the film.", "contact_potential_eV": "The film's work function less the substrate's, on the bare faces that join."}, "search": ["the learned potential PET-MAD, with D3's dispersion, relaxed 32 placings, and has a work of separation of 2.24 J/m² for this one", "TbHg ends, before relaxing and in one cell of its face, in TbHg, TbHg at 2.6 Å", "the potential has no spin, and was given Y in place of Tb"], "other_endings": [], "bonding": "shortest distance across 2.73 Å (Al–Hg, the film's atom first); contacts within 1.17 times their covalent radii and 0.7 Å of both atoms' shortest: Al–Hg 5.9 per nm² at 2.73–2.95 Å, Al–Tb 17.8 per nm² at 2.82–3.52 Å", "structure": {"cell_A": [[3.695, 10.45, 0.0], [-11.084, 5.225, 0.0], [0.0, 0.0, 38.4]], "symbols": "Tb Hg Tb Hg Tb Hg Tb Hg Tb Hg Tb Hg Tb Hg Tb Hg Tb Hg Tb Hg Tb Hg Tb Hg Tb Hg Tb Hg Tb Hg Tb Hg Tb Hg Tb Hg Tb Hg Tb Hg Tb Hg Tb Hg Tb Hg Tb Hg Tb Hg Tb Hg Tb Hg Tb Hg Tb Hg Tb Hg Tb Hg Tb Hg Tb Hg Tb Hg Tb Hg Al Al Al Al Al Al Al Al Al Al Al Al Al Al Al Al Al Al Al Al Al Al Al Al Al Al Al Al Al Al Al Al Al Al Al Al Al Al Al Al Al Al Al Al Al Al Al Al Al Al Al Al Al Al Al Al Al Al Al Al Al Al Al Al Al Al Al Al Al Al Al Al Al Al Al Al Al Al Al Al Al Al Al Al Al Al Al Al Al Al Al Al Al Al Al Al Al Al Al Al Al Al Al Al Al Al Al Al Al Al Al Al Al Al Al Al Al Al Al Al", "substrate_atoms": 70, "positions_from_the_learned_potential_A": [[-7.39, 5.21, 6.9], [-5.55, 7.83, 6.88], [-7.39, 7.83, 9.51], [-5.54, 5.22, 9.48], [-7.39, 5.22, 12.11], [-5.54, 7.84, 12.11], [-7.44, 7.9, 14.73], [-5.55, 5.25, 14.66], [-7.44, 5.29, 17.3], [-5.57, 7.85, 17.19], [-7.39, 10.44, 6.9], [-5.55, 13.05, 6.88], [-7.39, 13.05, 9.51], [-5.54, 10.45, 9.48], [-7.39, 10.45, 12.11], [-5.54, 13.06, 12.11], [-7.36, 13.04, 14.74], [-5.54, 10.45, 14.73], [-7.39, 10.5, 17.58], [-5.43, 13.03, 17.22], [-3.7, 5.21, 6.9], [-1.85, 7.83, 6.88], [-3.69, 7.83, 9.51], [-1.85, 5.22, 9.48], [-3.69, 5.22, 12.11], [-1.85, 7.84, 12.11], [-3.69, 7.81, 14.75], [-1.86, 5.22, 14.67], [-3.74, 5.24, 17.43], [-1.82, 7.81, 17.36], [-3.7, 10.44, 6.9], [-1.85, 13.05, 6.88], [-3.69, 13.05, 9.51], [-1.85, 10.45, 9.48], [-3.69, 10.45, 12.11], [-5.54, 2.61, 12.11], [-3.64, 13.07, 14.72], [-1.85, 10.46, 14.67], [-3.61, 10.41, 17.37], [-5.57, 2.66, 17.38], [-7.39, 15.66, 6.9], [-9.24, 7.83, 6.88], [0.0, 2.6, 9.51], [-9.24, 5.22, 9.48], [0.0, 0.0, 12.11], [-9.24, 7.84, 12.11], [-0.02, 2.59, 14.74], [-9.24, 5.22, 14.66], [-11.01, 5.2, 17.39], [-9.3, 7.92, 17.27], [-0.0, 5.21, 6.9], [1.84, 7.83, 6.88], [0.0, 7.83, 9.51], [1.84, 5.22, 9.48], [0.0, 5.22, 12.11], [1.85, 7.84, 12.11], [-0.04, 7.87, 14.71], [1.86, 5.27, 14.71], [-0.02, 5.27, 17.29], [1.8, 7.91, 17.17], [-0.0, 10.44, 6.9], [-1.85, 2.6, 6.88], [-3.69, 2.6, 9.51], [1.84, 10.45, 9.48], [0.0, 10.45, 12.11], [-1.85, 2.61, 12.11], [-3.68, 2.63, 14.8], [1.85, 10.43, 14.68], [-0.01, 10.5, 17.4], [-1.81, 2.63, 17.37], [-8.7, 11.07, 31.52], [0.85, 6.37, 29.2], [2.09, 7.41, 26.89], [-8.69, 11.06, 24.57], [0.88, 6.33, 22.22], [2.04, 7.21, 19.79], [-4.08, 9.51, 31.52], [-5.62, 10.03, 29.2], [-4.38, 11.06, 26.89], [-4.07, 9.5, 24.57], [-5.53, 10.01, 22.37], [-4.49, 11.17, 20.09], [-6.86, 8.98, 31.52], [-8.39, 9.5, 29.2], [-7.15, 10.54, 26.89], [-6.84, 8.97, 24.57], [-8.43, 9.43, 22.38], [-7.15, 10.47, 20.4], [-9.63, 8.46, 31.52], [-0.07, 3.76, 29.2], [1.16, 4.79, 26.89], [-9.61, 8.45, 24.57], [-0.08, 3.71, 22.2], [1.29, 4.62, 19.94], [-2.24, 7.42, 31.52], [-3.77, 7.94, 29.2], [-2.53, 8.97, 26.89], [-2.22, 7.41, 24.57], [-3.76, 7.95, 22.29], [-2.44, 8.99, 19.88], [-5.01, 6.89, 31.52], [-6.54, 7.41, 29.2], [-5.3, 8.45, 26.89], [-5.0, 6.88, 24.57], [-6.52, 7.44, 22.16], [-5.19, 8.62, 19.76], [-7.78, 6.37, 31.52], [-9.31, 6.89, 29.2], [-8.07, 7.93, 26.89], [-7.77, 6.36, 24.57], [-9.29, 6.88, 22.15], [-7.87, 7.84, 19.66], [-10.55, 5.85, 31.52], [-1.0, 1.14, 29.2], [0.24, 2.18, 26.89], [-10.54, 5.84, 24.57], [-0.99, 1.14, 22.28], [0.19, 2.13, 19.78], [-0.39, 5.33, 31.52], [-1.92, 5.85, 29.2], [-0.68, 6.88, 26.89], [-0.38, 5.32, 24.57], [-1.88, 5.8, 22.27], [-0.69, 6.8, 19.91], [-3.16, 4.8, 31.52], [-4.69, 5.32, 29.2], [-3.46, 6.36, 26.89], [-3.15, 4.79, 24.57], [-4.69, 5.31, 22.3], [-3.4, 6.43, 20.13], [-5.93, 4.28, 31.52], [-7.46, 4.8, 29.2], [-6.23, 5.84, 26.89], [-5.92, 4.27, 24.57], [-7.44, 4.81, 22.23], [-6.04, 5.86, 19.89], [-5.01, 14.21, 31.52], [-6.54, 14.73, 29.2], [-9.0, 5.32, 26.89], [-5.0, 14.2, 24.57], [-6.51, 14.72, 22.28], [-9.06, 5.31, 19.89], [-7.78, 13.69, 31.52], [1.77, 8.98, 29.2], [3.01, 10.02, 26.89], [-7.77, 13.68, 24.57], [1.76, 8.94, 22.36], [2.93, 9.91, 20.16], [-1.31, 2.71, 31.52], [-2.84, 3.23, 29.2], [-1.61, 4.27, 26.89], [-1.3, 2.7, 24.57], [-2.83, 3.21, 22.23], [-1.67, 4.25, 19.78], [-4.08, 2.19, 31.52], [-5.62, 2.71, 29.2], [-4.38, 3.75, 26.89], [-4.07, 2.18, 24.57], [-5.64, 2.7, 22.2], [-4.36, 3.68, 19.98], [-3.16, 12.12, 31.52], [-4.69, 12.64, 29.2], [-3.46, 13.68, 26.89], [-3.15, 12.11, 24.57], [-4.7, 12.68, 22.26], [-3.5, 13.71, 19.8], [-5.93, 11.6, 31.52], [-7.46, 12.12, 29.2], [-6.23, 13.15, 26.89], [-5.92, 11.59, 24.57], [-7.47, 12.17, 22.34], [-6.4, 13.11, 19.78], [1.46, 10.55, 31.52], [-0.07, 11.07, 29.2], [-2.53, 1.66, 26.89], [1.47, 10.54, 24.57], [-0.08, 11.07, 22.3], [-2.54, 1.54, 19.91], [-1.31, 10.03, 31.52], [-2.84, 10.55, 29.2], [-1.61, 11.59, 26.89], [-1.3, 10.02, 24.57], [-2.8, 10.55, 22.25], [-1.68, 11.56, 19.82], [0.53, 7.94, 31.52], [-1.0, 8.46, 29.2], [0.24, 9.5, 26.89], [0.55, 7.93, 24.57], [-1.01, 8.42, 22.3], [0.28, 9.37, 20.15]], "relaxed_positions_A": [[-7.39, 5.21, 6.9], [-5.55, 7.83, 6.88], [-7.39, 7.83, 9.51], [-5.54, 5.22, 9.48], [-7.39, 5.22, 12.11], [-5.54, 7.84, 12.11], [-7.44, 7.87, 14.7], [-5.53, 5.24, 14.68], [-7.43, 5.25, 17.34], [-5.58, 7.86, 17.15], [-7.39, 10.44, 6.9], [-5.55, 13.05, 6.88], [-7.39, 13.05, 9.51], [-5.54, 10.45, 9.48], [-7.39, 10.45, 12.11], [-5.54, 13.06, 12.11], [-7.36, 13.05, 14.69], [-5.56, 10.44, 14.76], [-7.42, 10.49, 17.53], [-5.47, 13.01, 17.14], [-3.7, 5.21, 6.9], [-1.85, 7.83, 6.88], [-3.69, 7.83, 9.51], [-1.85, 5.22, 9.48], [-3.69, 5.22, 12.11], [-1.85, 7.84, 12.11], [-3.69, 7.85, 14.73], [-1.87, 5.22, 14.67], [-3.72, 5.26, 17.41], [-1.81, 7.82, 17.28], [-3.7, 10.44, 6.9], [-1.85, 13.05, 6.88], [-3.69, 13.05, 9.51], [-1.85, 10.45, 9.48], [-3.69, 10.45, 12.11], [-5.54, 2.61, 12.11], [-3.64, 13.06, 14.69], [-1.84, 10.45, 14.68], [-3.63, 10.42, 17.39], [-5.58, 2.64, 17.34], [-7.39, 15.66, 6.9], [-9.24, 7.83, 6.88], [0.0, 2.6, 9.51], [-9.24, 5.22, 9.48], [0.0, 0.0, 12.11], [-9.24, 7.84, 12.11], [-0.03, 2.59, 14.72], [-9.25, 5.22, 14.7], [-11.02, 5.16, 17.41], [-9.29, 7.88, 17.2], [-0.0, 5.21, 6.9], [1.84, 7.83, 6.88], [0.0, 7.83, 9.51], [1.84, 5.22, 9.48], [0.0, 5.22, 12.11], [1.85, 7.84, 12.11], [-0.05, 7.84, 14.68], [1.87, 5.26, 14.72], [-0.02, 5.25, 17.31], [1.8, 7.86, 17.08], [-0.0, 10.44, 6.9], [-1.85, 2.6, 6.88], [-3.69, 2.6, 9.51], [1.84, 10.45, 9.48], [0.0, 10.45, 12.11], [-1.85, 2.61, 12.11], [-3.68, 2.62, 14.8], [1.85, 10.42, 14.71], [-0.01, 10.48, 17.41], [-1.78, 2.6, 17.36], [-8.7, 11.09, 31.56], [0.86, 6.39, 29.24], [2.09, 7.43, 26.93], [-8.68, 11.08, 24.61], [0.87, 6.36, 22.23], [2.06, 7.26, 19.74], [-4.08, 9.52, 31.56], [-5.61, 10.05, 29.24], [-4.37, 11.08, 26.93], [-4.06, 9.52, 24.61], [-5.55, 10.03, 22.38], [-4.43, 11.1, 20.14], [-6.85, 9.0, 31.56], [-8.38, 9.52, 29.24], [-7.14, 10.56, 26.93], [-6.83, 8.99, 24.61], [-8.4, 9.48, 22.38], [-7.13, 10.48, 20.34], [-9.62, 8.48, 31.56], [-0.07, 3.78, 29.24], [1.17, 4.81, 26.93], [-9.61, 8.47, 24.61], [-0.07, 3.73, 22.23], [1.25, 4.67, 19.99], [-2.23, 7.43, 31.56], [-3.76, 7.96, 29.24], [-2.52, 8.99, 26.93], [-2.22, 7.43, 24.61], [-3.76, 7.96, 22.27], [-2.44, 8.97, 19.86], [-5.0, 6.91, 31.56], [-6.53, 7.43, 29.24], [-5.3, 8.47, 26.93], [-4.99, 6.9, 24.61], [-6.52, 7.46, 22.17], [-5.19, 8.56, 19.76], [-7.77, 6.39, 31.56], [-9.3, 6.91, 29.24], [-8.07, 7.95, 26.93], [-7.76, 6.38, 24.61], [-9.28, 6.91, 22.16], [-7.93, 7.87, 19.66], [-10.54, 5.87, 31.56], [-0.99, 1.16, 29.24], [0.25, 2.2, 26.93], [-10.53, 5.86, 24.61], [-0.98, 1.15, 22.28], [0.22, 2.14, 19.77], [-0.38, 5.34, 31.56], [-1.91, 5.87, 29.24], [-0.68, 6.9, 26.93], [-0.37, 5.34, 24.61], [-1.88, 5.8, 22.28], [-0.7, 6.81, 19.9], [-3.15, 4.82, 31.56], [-4.68, 5.34, 29.24], [-3.45, 6.38, 26.93], [-3.14, 4.81, 24.61], [-4.69, 5.31, 22.31], [-3.42, 6.38, 20.13], [-5.92, 4.3, 31.56], [-7.46, 4.82, 29.24], [-6.22, 5.86, 26.93], [-5.91, 4.29, 24.61], [-7.44, 4.82, 22.26], [-6.1, 5.86, 19.94], [-5.0, 14.23, 31.56], [-6.53, 14.75, 29.24], [-8.99, 5.34, 26.93], [-4.99, 14.22, 24.61], [-6.5, 14.74, 22.31], [-9.03, 5.3, 19.92], [-7.77, 13.7, 31.56], [1.78, 9.0, 29.24], [3.02, 10.04, 26.93], [-7.76, 13.7, 24.61], [1.77, 8.95, 22.37], [2.97, 9.92, 20.18], [-1.31, 2.73, 31.56], [-2.84, 3.25, 29.24], [-1.6, 4.29, 26.93], [-1.29, 2.72, 24.61], [-2.84, 3.22, 22.22], [-1.66, 4.24, 19.81], [-4.08, 2.21, 31.56], [-5.61, 2.73, 29.24], [-4.37, 3.77, 26.93], [-4.06, 2.2, 24.61], [-5.63, 2.71, 22.19], [-4.39, 3.7, 19.93], [-3.15, 12.14, 31.56], [-4.68, 12.66, 29.24], [-3.45, 13.7, 26.93], [-3.14, 12.13, 24.61], [-4.69, 12.69, 22.26], [-3.5, 13.66, 19.79], [-5.92, 11.61, 31.56], [-7.46, 12.14, 29.24], [-6.22, 13.17, 26.93], [-5.91, 11.61, 24.61], [-7.46, 12.17, 22.32], [-6.34, 13.11, 19.76], [1.46, 10.57, 31.56], [-0.07, 11.09, 29.24], [-2.52, 1.68, 26.93], [1.48, 10.56, 24.61], [-0.06, 11.07, 22.31], [-2.53, 1.55, 19.9], [-1.31, 10.05, 31.56], [-2.84, 10.57, 29.24], [-1.6, 11.61, 26.93], [-1.29, 10.04, 24.61], [-2.78, 10.55, 22.28], [-1.64, 11.55, 19.85], [0.54, 7.96, 31.56], [-0.99, 8.48, 29.24], [0.25, 9.52, 26.93], [0.55, 7.95, 24.61], [-1.01, 8.43, 22.29], [0.3, 9.39, 20.15]], "largest_force_eV_per_A": 0.016}, "run_times": ["structure search with the learned potential PET-MAD and D3 (190 atoms): 199 s on 16 vCPUs (AMD EPYC).", "r²SCAN+rVV10 relaxation of a slab in our DFT code, 3 runs (70 to 190 atoms): 19 to 427 s each on 16 vCPUs (AMD EPYC, Intel Xeon).", "r²SCAN+rVV10 single point of a slab in our DFT code (190 atoms): 207 s on 60 vCPUs (AMD EPYC).", "r²SCAN+rVV10 single point of a slab in our DFT code, 2 runs (70 to 120 atoms): 37 to 143 s each on 16 vCPUs (AMD EPYC)."]}